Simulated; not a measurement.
{"title": "Ga(C₂H₅)₃(g) → Ga(C₂H₅)₂* + C₂H₅*, at the two atoms of one dimer (bare Ga and bare P) on GaP(001)-2×4 with mixed dimers", "sort": "dissociative adsorption", "process": "epitaxy on GaP from the vapour, or its doping, pretreatment or contamination", "equation": "Ga(C₂H₅)₃(g) → Ga(C₂H₅)₂* + C₂H₅*", "surface": "GaP(001)-2×4 with mixed dimers: one Ga–P dimer on a whole layer of paired Ga atoms. It is clean. The site is the two atoms of one dimer (Ga and P), which are bare. In the equation, * marks a group on the surface.", "molecules": ["triethylgallium"], "series": [{"series": "dissociative adsorption, as the crystal changes (reaction: Ga(C₂H₅)₃(g) → Ga(C₂H₅)₂* + C₂H₅*; face: (001)-2×4 with mixed dimers; cover of the other sites: none; site: the two atoms of one dimer)", "what_changes": "the crystal", "here": "GaP, at the two atoms of one dimer (bare Ga and bare P)"}, {"series": "dissociative adsorption, as the reaction changes (crystal: GaP; face: (001)-2×4 with mixed dimers; cover of the other sites: none; at the two atoms of one dimer (bare Ga and bare P))", "what_changes": "the reaction", "here": "Ga(C₂H₅)₃(g) → Ga(C₂H₅)₂* + C₂H₅*"}, {"series": "dissociative adsorption, as the face changes (reaction: Ga(C₂H₅)₃(g) → Ga(C₂H₅)₂* + C₂H₅*; crystal: GaP; cover of the other sites: none)", "what_changes": "the face", "here": "(001)-2×4 with mixed dimers, at the two atoms of one dimer (bare Ga and bare P)"}], "method": {"slab": "The slab has 7 atomic layers, and was built at the bulk's r²SCAN+rVV10 lattice constants. Its lowest two layers are held, as is the underside's ending of H on three dangling bonds in four. The top's reconstruction and cover were chosen, and weren't tested against others. For this record DFT relaxed all but the 56 held atoms of the slab's 124 (Ga₅₀P₅₀H₂₄), in a periodic cell of 15.38 by 15.38 Å at 90° (2.36 nm²) that is 27.5 Å high.", "dft": "Plane-wave PAW DFT in our DFT code, with a cutoff of 510 eV (around which the plane waves fade out), the single k-point (0.25, 0.25), Gaussian smearing of 0.02 eV and a dipole correction. Each gas is one molecule in a box, at the same cutoff. Structures were converged on r²SCAN+rVV10's own forces, to 0.03 eV/Å unless a doubt says otherwise, by our optimiser, in which a learned potential only chooses the next point. Each energy is then a single point with a search for lower electronic states, magnetic ones included. The values in HSE06-D3(BJ), rev-vdW-DF2, RPBE and ωB97M-V are such single points on r²SCAN+rVV10's structures, and not those methods' own minima or saddles. RPBE has no dispersion term, so can put a state that dispersion binds, as it does a large adsorbed molecule, far too high.", "search": "Paths were searched with the potential PET-MAD (PET-MAD-S 1.6, learned from r²SCAN without spin), with D3(BJ) added. From 2 choices of reacting atoms it relaxed 129 poses with the bonds half made, tried to climb from 26 of them to saddles, and drove the bonds from 10 other starts, and found 7 paths, repeats included. The choices were of these sorts: Ga(C₂H₅)₂ goes to the Ga atom and C₂H₅ to the P atom; Ga(C₂H₅)₂ goes to the P atom and C₂H₅ to the Ga atom. 2 of the lowest paths were then tried in DFT. The record gives one that runs downhill from the gas if there is one, and otherwise the lowest, preferring those without side reactions. Each saddle has a negative curvature in DFT, and was followed down on both sides. A lower path, or another reaction altogether, may exist. Any barrier between the gas and the path's start wasn't searched for in DFT.", "zero_point_terms": "They are harmonic, from the vibrations of 20 atoms at and around the reacting bonds, with all the others held. Each is for r²SCAN+rVV10's own states, and needn't suit a method whose value is between others. None is given for a value whose free molecule isn't wholly among those atoms.", "warnings": "The optimiser's points go through the program's interface for dynamics, which can warn of a trajectory's energy whenever the search jumps to an unrelated structure. A real change of electronic state at a given structure shows against its single point, and is then listed as a doubt."}, "known_errors": ["This sort of step missed our check against measurements. Against 3 measured activation energies of hydrides' and HCl's sticking on Si(001) and Ge(001), with zero-point terms added and the lowest of our mechanisms for each, r²SCAN+rVV10 was off by 0.33 eV on average (98% of their mean size), and too low in each. On the same structures the error was 0.26 eV (77%) in HSE06-D3(BJ), 0.21 eV (62%) in rev-vdW-DF2, 0.19 eV (57%) in RPBE. An apparent activation energy of sticking is only a rough measure of the saddle's energy from the gas.", "In 94 random steps of this kind, a second search with two to four times the tries found a path more than 0.1 eV lower, or one with no barrier, in 6, where barriers averaged 1.0 eV. Six slower ones hadn't ended, and neither search can find a mechanism that wasn't among its routes.", "On our structures, mostly of non-metals, VASP's single points repeated 133 of r²SCAN+rVV10's barriers to 0.008 eV on average (1% of their mean size), and 159 reaction energies to 0.012 eV (1%). A finer k-mesh moved such values by under 0.01 eV on average (under 1%), and by 0.17 eV at most.", "Energies are electronic ones, extrapolated to no smearing, with no zero-point, thermal or entropy terms and no spin–orbit coupling. They hold for this slab and coverage, and the slab's size wasn't varied for this case."], "reacting_bonds": {"site_and_mechanism": "Ga(C₂H₅)₂ goes to the P atom and C₂H₅ to the Ga atom", "bonds_to_form": ["Ga125–P3", "C126–Ga2"], "bonds_to_break": ["Ga125–C126"]}, "outcome": "One saddle was found on the path.", "values": [{"quantity": "barrier", "definition": "The energy of the saddle less that of the adsorbed complex. The path itself starts 0.14 eV above the latter, and no barrier between those two was calculated.", "eV": {"r²SCAN+rVV10": 0.45, "HSE06-D3(BJ)": 0.45, "rev-vdW-DF2": 0.45, "RPBE": 0.21, "ωB97M-V": 0.54}, "agreement": "The slab's 4 methods with dispersion span 0.09 eV, or 20% of r²SCAN+rVV10's value.", "zero_point_term_to_add_eV": {"r²SCAN+rVV10": -0.02}}, {"quantity": "saddle's energy from the gas", "definition": "The energy of the saddle less that of the reactants apart. It's negative where the saddle lies below the gas's level.", "eV": {"r²SCAN+rVV10": -0.71, "HSE06-D3(BJ)": -0.83, "rev-vdW-DF2": -0.52, "RPBE": 0.24, "ωB97M-V": -0.59}, "agreement": "The slab's 4 methods with dispersion agree on the sign, and span 0.31 eV, or 44% of r²SCAN+rVV10's value. RPBE, without dispersion, has the opposite sign to r²SCAN+rVV10."}, {"quantity": "reverse barrier", "definition": "The energy of the saddle less that of the path's end.", "eV": {"r²SCAN+rVV10": 0.9, "HSE06-D3(BJ)": 0.92, "rev-vdW-DF2": 0.89, "RPBE": 0.92, "ωB97M-V": 1.01}, "agreement": "The slab's 4 methods with dispersion span 0.12 eV, or 13% of r²SCAN+rVV10's value.", "zero_point_term_to_add_eV": {"r²SCAN+rVV10": -0.03}}, {"quantity": "largest rise", "definition": "Each method's own largest rise from one state to a later one, between the reactants and the products, among the states that it calculated. In r²SCAN+rVV10 it's from the adsorbed complex to the saddle.", "eV": {"r²SCAN+rVV10": 0.45, "HSE06-D3(BJ)": 0.45, "rev-vdW-DF2": 0.45, "RPBE": 0.24, "ωB97M-V": 0.54}, "agreement": "The slab's 4 methods with dispersion span 0.09 eV, or 20% of r²SCAN+rVV10's value.", "zero_point_term_to_add_eV": {"r²SCAN+rVV10": -0.02}}, {"quantity": "adsorption energy", "definition": "The energy of the adsorbed complex less that of the reactants apart. It's negative where the gas binds, before it reacts. Only places near the reacting sites were searched.", "eV": {"r²SCAN+rVV10": -1.16, "HSE06-D3(BJ)": -1.28, "rev-vdW-DF2": -0.96, "RPBE": 0.03, "ωB97M-V": -1.14}, "agreement": "The slab's 4 methods with dispersion agree on the sign, and span 0.32 eV, or 28% of r²SCAN+rVV10's value."}, {"quantity": "reaction energy", "definition": "The energy of the path's end less that of the reactants apart. It's negative where the step releases energy. The product is the minimum in which this path ends, and may not be the lowest.", "eV": {"r²SCAN+rVV10": -1.61, "HSE06-D3(BJ)": -1.75, "rev-vdW-DF2": -1.41, "RPBE": -0.68, "ωB97M-V": -1.6}, "agreement": "The slab's 4 methods with dispersion agree on the sign, and span 0.34 eV, or 21% of r²SCAN+rVV10's value. RPBE, without dispersion, has the same sign as r²SCAN+rVV10."}, {"quantity": "reaction energy to the lowest product found", "definition": "The same equation's energy, to the lowest product of a separate search over sites and conformers, which a learned potential proposed and DFT relaxed. No path to that product was calculated. This case's series take this value. Its route or site, before it relaxed: Ga(C₂H₅)₂ goes to the P atom and C₂H₅ to the Ga atom. In it Ga2 is bonded to C126, Ga10, P3 and Ga11; P3 is bonded to Ga125, Ga15, Ga14 and Ga2; Ga125 is bonded to C140, C133 and P3; C126 is bonded to H131, H132, C127 and Ga2. It's the lower of the two in r²SCAN+rVV10, but in RPBE the product of the plain reaction energy lies lower.", "eV": {"r²SCAN+rVV10": -1.69, "HSE06-D3(BJ)": -1.86, "rev-vdW-DF2": -1.51, "RPBE": -0.64, "ωB97M-V": -1.69}, "agreement": "The slab's 4 methods with dispersion agree on the sign, and span 0.35 eV, or 21% of r²SCAN+rVV10's value. RPBE, without dispersion, has the same sign as r²SCAN+rVV10."}], "rate_constants": {"about": "log₁₀ of rates in s⁻¹ over one saddle at one site, by harmonic transition-state theory. Each takes its method's energies, and r²SCAN+rVV10's quantum vibrations of the atoms that the zero-point terms cover, with those under 50 cm⁻¹ raised to that. The spread is that of the methods with dispersion. It isn't the whole error, since tunnelling, other paths, anharmonic motion and the other atoms' entropy are left out. None is given where a barrier is too low for the theory, or from a molecule that the method binds by under 3kT. They haven't been checked against measurements, and aren't rates of growth or etching.", "tables": [{"of": "From the adsorbed complex over the saddle. The molecule can desorb instead, so this doesn't rank gases by how readily they react.", "rates": [{"celsius": 400, "log10_per_second": {"r²SCAN+rVV10": 10.0, "HSE06-D3(BJ)": 10.0, "rev-vdW-DF2": 10.0, "RPBE": null, "ωB97M-V": 9.3}, "spread_in_decades": 0.7}, {"celsius": 550, "log10_per_second": {"r²SCAN+rVV10": 10.6, "HSE06-D3(BJ)": 10.6, "rev-vdW-DF2": 10.6, "RPBE": null, "ωB97M-V": 10.0}, "spread_in_decades": 0.6}, {"celsius": 700, "log10_per_second": {"r²SCAN+rVV10": 11.0, "HSE06-D3(BJ)": 11.0, "rev-vdW-DF2": 11.0, "RPBE": null, "ωB97M-V": 10.5}, "spread_in_decades": 0.5}]}, {"of": "Backwards from the path's end over the saddle.", "rates": [{"celsius": 400, "log10_per_second": {"r²SCAN+rVV10": 6.2, "HSE06-D3(BJ)": 6.1, "rev-vdW-DF2": 6.3, "RPBE": 6.1, "ωB97M-V": 5.5}, "spread_in_decades": 0.8}, {"celsius": 550, "log10_per_second": {"r²SCAN+rVV10": 7.5, "HSE06-D3(BJ)": 7.4, "rev-vdW-DF2": 7.5, "RPBE": 7.4, "ωB97M-V": 6.8}, "spread_in_decades": 0.7}, {"celsius": 700, "log10_per_second": {"r²SCAN+rVV10": 8.3, "HSE06-D3(BJ)": 8.2, "rev-vdW-DF2": 8.4, "RPBE": 8.3, "ωB97M-V": 7.8}, "spread_in_decades": 0.6}]}]}, "states": {"about": "All of these are r²SCAN+rVV10's, unless a key names another method. An atom's number is its place in the cell, and a bonded neighbour is any atom within about 1.3 times the sum of the covalent radii, which at a saddle can be a mere contact. Energies count from the surface before the step, with any arriving gas far away. An imaginary wavenumber is from DFT's curvature along a direction that the optimiser's model gave, so its size is a lower limit. A slab's gap and edges are those of the whole thin slab at its k-points, surface states and underside included, so they aren't the material's own. Those points omit Γ, so they can overstate even the slab's gap, and serve only to compare states. Where a molecule has no bound empty level, its LUMO is a state of its box. The dipole is the whole cell's, and is positive where its positive end is on top.", "in_order": [{"state": "the surface before the step", "is": "a minimum", "bonded_neighbours_Å": {"Ga2": "P3 2.37, Ga11 2.51, Ga10 2.51", "P3": "Ga2 2.37, Ga15 2.39, Ga14 2.39"}, "bader_charges_e": {"Ga2": 0.42, "P3": -0.79}, "gap_eV": {"r²SCAN+rVV10": 1.48, "HSE06-D3(BJ)": 1.94}, "band_edges_from_the_vacuum_eV": {"r²SCAN+rVV10": {"highest_filled": -4.89, "lowest_empty": -3.41}, "HSE06-D3(BJ)": {"highest_filled": -5.05, "lowest_empty": -3.11}}, "dipole_e_Å": -0.3}, {"state": "the arriving gas", "is": "a molecule of GaC₆H₁₅", "lengths_Å": {"Ga125–C126": 1.97}, "bonded_neighbours_Å": {"Ga125": "C133 1.97, C126 1.97, C140 1.97", "C126": "H131 1.09, H132 1.10, C127 1.53, Ga125 1.97"}, "bader_charges_e": {"Ga125": 1.27, "C126": -0.36}, "homo_lumo_gap_eV": {"r²SCAN+rVV10": 4.66, "HSE06-D3(BJ)": 5.38}}, {"state": "the adsorbed complex", "is": "a minimum off the path, the lowest that was found with the gas whole, which may lie at another site", "energy_eV": -1.16, "lengths_Å": {"Ga125–C126": 2.0, "Ga125–P3": 2.51, "H143–Ga2": 2.16}, "bonded_neighbours_Å": {"Ga2": "P3 2.39, Ga10 2.50, Ga11 2.50", "P3": "Ga15 2.39, Ga14 2.39, Ga2 2.39, Ga125 2.51", "Ga125": "C133 2.00, C126 2.00, C140 2.00, P3 2.51", "C126": "H132 1.10, H131 1.10, C127 1.52, Ga125 2.00", "H143": "C141 1.12"}, "bader_charges_e": {"Ga2": 0.46, "P3": -0.84, "Ga125": 1.24, "C126": -0.32, "H143": -0.11, "sum over the atoms from the gas": -0.17}, "gap_eV": {"r²SCAN+rVV10": 1.5, "HSE06-D3(BJ)": 1.96}, "dipole_e_Å": -0.51}, {"state": "the path's start", "is": "a minimum", "energy_eV": -1.02, "lengths_Å": {"Ga125–P3": 2.5, "C126–Ga2": 2.94, "Ga125–C126": 2.02}}, {"state": "the saddle", "is": "a saddle", "energy_eV": -0.71, "lengths_Å": {"Ga125–P3": 2.45, "C126–Ga2": 2.3, "Ga125–C126": 2.25}, "angles_deg": {"C126–Ga125–P3": 82, "Ga125–C126–Ga2": 104}, "imaginary_wavenumber_per_cm": 515, "bonded_neighbours_Å": {"Ga2": "C126 2.30, P3 2.50, Ga11 2.52, Ga10 2.52", "P3": "Ga15 2.38, Ga14 2.39, Ga125 2.45, Ga2 2.50", "Ga125": "C133 1.98, C140 1.98, C126 2.25, P3 2.45", "C126": "H132 1.09, H131 1.09, C127 1.51, Ga125 2.25, Ga2 2.30"}, "bader_charges_e": {"Ga2": 0.53, "P3": -0.92, "Ga125": 1.21, "C126": -0.47, "sum over the atoms from the gas": -0.01}, "gap_eV": {"r²SCAN+rVV10": 1.48, "HSE06-D3(BJ)": 1.95}, "dipole_e_Å": -0.18}, {"state": "the path's end", "is": "a minimum", "energy_eV": -1.61, "lengths_Å": {"Ga125–P3": 2.3, "C126–Ga2": 2.0, "Ga125–C126": 3.28}, "bonded_neighbours_Å": {"Ga2": "C126 2.00, P3 2.52, Ga11 2.53, Ga10 2.53", "P3": "Ga125 2.30, Ga15 2.41, Ga14 2.41, Ga2 2.52", "Ga125": "C133 1.96, C140 1.97, P3 2.30", "C126": "H131 1.10, H132 1.10, C127 1.53, Ga2 2.00"}, "bader_charges_e": {"Ga2": 0.66, "P3": -0.93, "Ga125": 1.17, "C126": -0.33, "sum over the atoms from the gas": -0.01}, "gap_eV": {"r²SCAN+rVV10": 1.48, "HSE06-D3(BJ)": 1.94}, "dipole_e_Å": 0.05}]}, "structures": {"about": "Positions in Å of the reacting groups and the atoms that hold them, with the vacuum along +z. The slab is periodic in its plane, so two bonded atoms may be printed a cell apart. The minima and saddles are r²SCAN+rVV10's.", "the path's start": "Ga2 7.75 6.71 14.81; P3 7.75 9.10 14.97; Ga10 5.63 5.81 13.81; Ga11 9.87 5.84 13.79; Ga14 5.85 9.56 13.59; Ga15 9.63 9.53 13.57; Ga125 8.17 9.21 17.43; C126 7.69 7.27 17.69; C127 7.93 6.67 19.08; H128 8.97 6.79 19.39; H129 7.32 7.19 19.83; H130 7.68 5.61 19.14; H131 6.64 7.13 17.40; H132 8.31 6.69 16.97; C133 6.97 10.61 18.17; C134 7.27 10.92 19.64; H135 6.64 11.71 20.04; H136 7.13 10.04 20.27; H137 8.31 11.24 19.77; H138 7.08 11.51 17.56; H139 5.92 10.30 18.06; C140 10.12 9.63 17.40; C141 10.41 11.05 16.93; H142 11.48 11.28 16.86; H143 9.98 11.25 15.94; H144 9.97 11.79 17.61; H145 10.53 9.48 18.41; H146 10.63 8.90 16.76", "the saddle": "Ga2 7.75 6.59 15.03; P3 7.75 9.08 14.93; Ga10 5.69 5.81 13.81; Ga11 9.81 5.84 13.81; Ga14 5.84 9.55 13.58; Ga15 9.66 9.54 13.58; Ga125 7.77 9.31 17.37; C126 7.75 7.06 17.28; C127 7.79 6.03 18.39; H128 8.82 5.90 18.74; H129 7.19 6.34 19.24; H130 7.43 5.05 18.07; H131 6.78 7.32 16.86; H132 8.70 7.34 16.82; C133 6.02 9.97 18.01; C134 5.81 9.76 19.51; H135 4.84 10.14 19.85; H136 5.86 8.70 19.78; H137 6.58 10.27 20.10; H138 5.94 11.03 17.76; H139 5.23 9.47 17.44; C140 9.53 10.02 17.91; C141 9.73 11.45 17.40; H142 10.71 11.86 17.68; H143 9.66 11.50 16.31; H144 8.97 12.13 17.80; H145 9.62 9.99 19.00; H146 10.32 9.37 17.52", "the path's end": "Ga2 7.75 6.55 15.24; P3 7.75 9.04 14.86; Ga10 5.77 5.83 13.84; Ga11 9.74 5.86 13.84; Ga14 5.79 9.54 13.56; Ga15 9.70 9.52 13.55; Ga125 7.84 9.62 17.09; C126 7.73 6.35 17.23; C127 7.82 4.89 17.66; H128 8.74 4.42 17.29; H129 7.81 4.77 18.75; H130 6.99 4.31 17.26; H131 6.81 6.81 17.60; H132 8.58 6.92 17.65; C133 6.14 9.81 18.05; C134 6.24 9.51 19.54; H135 5.28 9.65 20.05; H136 6.55 8.48 19.73; H137 6.96 10.16 20.04; H138 5.80 10.83 17.88; H139 5.41 9.16 17.56; C140 9.67 9.91 17.76; C141 10.27 11.21 17.21; H142 11.30 11.35 17.54; H143 10.27 11.21 16.11; H144 9.70 12.09 17.52; H145 9.67 9.91 18.85; H146 10.28 9.05 17.44"}, "run_times": ["relaxations with the learned potential PET-MAD and D3(BJ) (124 atoms): 48 s on 8 vCPUs (Intel Xeon).", "search for the step's paths with the learned potential PET-MAD and D3(BJ) (146 atoms): 2,848 s on 16 vCPUs (Intel Xeon).", "r²SCAN+rVV10 relaxation in our DFT code, with the learned potential PET-MAD choosing the steps, 7 runs (124 to 146 atoms): 142 to 305 s each on 16 vCPUs (AMD EPYC, Intel Xeon, Intel Xeon Platinum 8488C).", "r²SCAN+rVV10 single point in our DFT code, with a search for lower electronic states, 10 runs (124 to 146 atoms): 145 to 351 s each on 16 vCPUs (AMD EPYC, AMD EPYC 9755).", "r²SCAN+rVV10 relaxation of a molecule in our DFT code, with the learned potential PET-MAD choosing the steps (22 atoms): 70 s on 8 vCPUs (AMD EPYC).", "r²SCAN+rVV10 single point of a molecule in our DFT code, with a search for lower electronic states (22 atoms): 33 s on 8 vCPUs (AMD EPYC).", "r²SCAN+rVV10 search for saddles and their ends in our DFT code, with the learned potential PET-MAD choosing the steps (146 atoms): 3,378 s on 16 vCPUs (Intel Xeon).", "search for the lowest product with the learned potential PET-MAD and D3(BJ) (146 atoms): 620 s on 16 vCPUs (AMD EPYC).", "rev-vdW-DF2 single point in our DFT code, with a search for lower electronic states, 2 runs (124 to 146 atoms): 120 to 188 s each on 16 vCPUs (AMD EPYC).", "RPBE single point in our DFT code, with a search for lower electronic states, 2 runs (124 to 146 atoms): 86 to 305 s each on 16 vCPUs (AMD EPYC, Intel Xeon).", "HSE06-D3(BJ) single point in our DFT code, with a search for lower electronic states (146 atoms): 31 s on one H100.", "ωB97M-V single point in our DFT code, with a search for lower electronic states (146 atoms): 91 s on one H100.", "rev-vdW-DF2 single point of a molecule in our DFT code, with a search for lower electronic states (22 atoms): 21 s on 8 vCPUs (AMD EPYC).", "RPBE single point of a molecule in our DFT code, with a search for lower electronic states (22 atoms): 14 s on 8 vCPUs (AMD EPYC).", "HSE06-D3(BJ) single point of a molecule in our DFT code, with a search for lower electronic states (22 atoms): 16 s on one H200.", "ωB97M-V single point of a molecule in our DFT code, with a search for lower electronic states (22 atoms): 17 s on one H200.", "HSE06-D3(BJ) single point in our DFT code, with a search for lower electronic states (124 atoms): 2,328 s on 16 vCPUs (Intel Xeon).", "a run of our DFT code that needed more memory (124 atoms): 1,418 s on 16 vCPUs (AMD EPYC).", "ωB97M-V single point in our DFT code, with a search for lower electronic states (124 atoms): 3,882 s on 32 vCPUs (Intel Xeon).", "rev-vdW-DF2 single points on 3 structures in our DFT code, with a search for lower electronic states (146 atoms): 492 s on 16 vCPUs (AMD EPYC).", "RPBE single points on 3 structures in our DFT code, with a search for lower electronic states (146 atoms): 336 s on 16 vCPUs (AMD EPYC).", "HSE06-D3(BJ) single points on 3 structures in our DFT code, with a search for lower electronic states (146 atoms): 93 s on one H100.", "ωB97M-V single points on 3 structures in our DFT code, with a search for lower electronic states (146 atoms): 287 s on one H100.", "r²SCAN+rVV10 force constants by finite differences in our DFT code, 4 runs (124 to 146 atoms): 678 to 5,521 s each on 16 vCPUs (AMD EPYC, Intel Xeon).", "r²SCAN+rVV10 force constants by finite differences in our DFT code (22 atoms): 732 s on 8 vCPUs (AMD EPYC)."]}